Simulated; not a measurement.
{"material": "amorphous Si₄₉Al₂₂B₂₁Zn₈ oxide", "family": "silicate glasses and oxynitrides", "design": {"base": "Si", "second": "Al", "second_percent": 22, "third": "Zn", "third_percent": 8, "fourth": "B", "fourth_percent": 21, "nitrogen": 0}, "nominal_atomic_percent": {"Al": 8.13, "B": 7.76, "O": 63.03, "Si": 18.11, "Zn": 2.96}, "method": "One cell of this glass, which learned potentials quenched from the melt and DFT then relaxed. One cell's values scatter about the glass's. Springs kept the hot anions from pairing. So fast a quench leaves more disorder than a real glass has, and the composition may really crystallise or unmix. VASP then calculated the cells in r²SCAN+rVV10 at one k-point, without spin. A learned potential proposes how the ions follow a strain or a field, and directions in which it slides are pinned. That can leave one cell's modulus a fifth too high. The moduli are Voigt's averages, an upper bound. Neighbours are counted within 1.32 times the cation's usual distance to its three nearest anions, and their means are over the cations. The mean bond length averages each kind of bond's median. The formation energy is from the elements' crystals and molecules, with no correction. The electrons' responses are plain r²SCAN's. The spectrum is of independent electrons on a finer mesh, with the empty bands raised by HSE06's shift. Tauc's line is fitted where α is 30,000 to 200,000 per cm, and no gap is given where it ends well below the cells' lowest transitions. The index is at 633 nm, from ε∞ in a finite field, with that spectrum's dispersion.", "check_against_measurements": {"summary": "Against measurements on dense films and bulk glasses of oxides and oxynitrides, this method's mean error, and its root-mean-square error in a change, were: density 1% low and 5% (45 cases); Young's modulus 18% low and 21% (29 cases); index 1% high and 3% (34 cases); dielectric constant κ 3% low and 37% (76 cases); Tauc gap 13% low and 23% (31 cases, and 1 with no value). Over amorphous materials of all sorts, they were 1% high and 2% for 50 bond lengths, and 1% high and 13% for 53 coordination numbers. No formation energy or thermal conductivity was compared.", "properties": {"density": {"bar": "met", "least_change_taken_as_resolved": "12%"}, "Young's modulus": {"bar": "missed, with an error in a change of 21% (23% among films), against a bar of 11% and 64% for predicting no change", "least_change_taken_as_resolved": "26%"}, "refractive index": {"bar": "missed, with an error in a change of 4.1% among films, against a bar of 3.5% and 19% for predicting no change", "least_change_taken_as_resolved": "7%"}, "dielectric constant κ": {"bar": "missed, with an error in a change of 37% (45% among films), against a bar of 15% and 90% for predicting no change", "least_change_taken_as_resolved": "57%"}, "Tauc gap": {"bar": "missed, with an error in a change of 23%, against a bar of 9% and 39% for predicting no change", "least_change_taken_as_resolved": "26%"}, "mean bond length": {"bar": "missed, with an error in a change of 2.7% among films, against a bar of 2% and 22% for predicting no change", "least_change_taken_as_resolved": "4%"}, "mean coordination number": {"bar": "missed, with an error in a change of 13% (15% among films), against a bar of 10% and 69% for predicting no change", "least_change_taken_as_resolved": "17%"}}}, "atoms_in_the_cell": {"Al": 8, "B": 8, "O": 63, "Si": 18, "Zn": 3}, "density_g_per_cm3": 2.624, "youngs_modulus_gpa": 65.463, "mean_coordination": 3.892, "mean_bond_length_angstrom": 1.654, "formation_energy_ev_per_atom": -2.81, "static_dielectric_constant": 5.154, "refractive_index": 1.553, "tauc_gap_ev": 6.267, "bulk_modulus_gpa": 44.324, "shear_modulus_gpa": 26.105, "electronic_dielectric_constant": 2.383, "hse06_gap_between_levels_at_gamma_ev": 5.763, "failures": [], "structure_from_the_learned_potential": {"cubic_cell_side_angstrom": 10.934, "positions_angstrom": {"Al": [[1.849, 4.693, 7.86], [4.507, 7.608, 8.667], [5.621, 9.178, 4.538], [1.567, 8.601, 2.119], [0.893, 9.977, 7.348], [0.058, 6.662, 3.211], [3.94, 4.885, 10.582], [0.326, 1.883, 8.266]], "B": [[7.31, 8.588, 7.956], [7.32, 7.369, 3.523], [5.779, 0.424, 5.051], [5.765, 0.186, 2.256], [8.197, 0.396, 1.445], [4.567, 8.983, 2.18], [4.715, 2.152, 7.588], [2.531, 2.702, 9.86]], "O": [[5.411, 3.358, 7.665], [8.126, 7.603, 8.477], [4.45, 8.589, 3.45], [7.315, 5.725, 10.214], [2.937, 5.191, 1.029], [3.123, 10.895, 0.218], [1.314, 6.301, 8.17], [5.869, 3.655, 3.505], [4.226, 5.796, 3.266], [3.616, 8.496, 1.303], [0.056, 0.999, 3.68], [3.346, 7.75, 7.354], [1.514, 8.849, 0.344], [3.623, 2.185, 6.722], [5.028, 1.098, 8.33], [10.908, 3.423, 4.756], [1.996, 4.493, 6.161], [6.796, 6.116, 3.483], [7.994, 4.22, 1.311], [1.855, 10.016, 3.02], [10.14, 3.035, 2.228], [8.877, 1.111, 0.475], [0.957, 8.526, 6.346], [2.092, 1.527, 2.146], [3.878, 9.034, 9.571], [6.304, 1.579, 5.455], [9.415, 8.441, 0.209], [9.69, 2.412, 9.194], [10.403, 0.018, 7.987], [2.831, 3.963, 9.284], [4.687, 1.212, 1.946], [7.41, 2.999, 10.06], [7.985, 0.518, 9.057], [8.617, 1.201, 6.581], [1.16, 8.838, 8.71], [8.151, 7.722, 2.482], [9.145, 5.136, 8.519], [7.034, 8.236, 4.533], [6.7, 5.619, 7.655], [1.956, 4.509, 3.476], [7.582, 3.655, 6.183], [5.876, 10.881, 3.743], [10.668, 8.336, 2.568], [5.476, 4.147, 0.399], [8.741, 10.242, 2.033], [10.224, 4.351, 10.833], [0.237, 6.017, 4.786], [3.319, 2.523, 0.056], [5.953, 8.545, 8.054], [5.385, 5.106, 5.554], [8.659, 2.176, 4.202], [5.489, 9.871, 1.665], [8.01, 9.613, 7.316], [6.943, 0.887, 1.75], [2.529, 0.973, 4.692], [5.292, 10.342, 5.851], [2.51, 10.723, 7.135], [4.441, 6.198, 9.606], [1.794, 6.921, 2.672], [10.109, 5.672, 2.138], [0.387, 3.78, 8.307], [0.951, 1.69, 6.673], [1.623, 1.81, 9.451]], "Si": [[1.736, 7.708, 7.533], [1.069, 4.63, 4.862], [6.215, 4.389, 6.728], [7.812, 6.045, 8.713], [8.392, 1.731, 10.01], [7.031, 4.331, 0.011], [3.058, 9.316, 10.906], [10.204, 2.417, 3.726], [10.067, 4.082, 9.269], [3.276, 1.271, 1.103], [5.562, 5.148, 3.929], [9.631, 4.349, 1.446], [8.739, 0.052, 7.698], [2.794, 5.567, 2.57], [1.61, 0.602, 3.404], [2.431, 1.205, 6.287], [7.808, 2.188, 5.567], [9.228, 8.692, 1.774]], "Zn": [[4.441, 10.302, 7.853], [10.897, 8.539, 10.113], [5.82, 2.814, 1.915]]}}, "structure_relaxed_by_dft": {"cubic_cell_side_angstrom": 10.838, "positions_angstrom": {"Al": [[1.782, 4.721, 7.795], [4.416, 7.469, 8.528], [5.605, 9.067, 4.528], [1.599, 8.514, 2.086], [0.932, 10.054, 7.22], [0.042, 6.629, 3.201], [3.879, 4.79, 10.493], [0.251, 1.779, 8.191]], "B": [[7.212, 8.531, 7.84], [7.285, 7.285, 3.512], [5.763, 0.418, 5.009], [5.715, 0.177, 2.223], [8.145, 0.439, 1.439], [4.551, 8.872, 2.146], [4.679, 2.167, 7.592], [2.464, 2.675, 9.743]], "O": [[5.337, 3.393, 7.633], [8.067, 7.611, 8.415], [4.467, 8.463, 3.414], [7.282, 5.742, 10.176], [2.829, 5.116, 0.992], [3.107, 10.795, 0.153], [1.107, 6.294, 8.081], [5.845, 3.578, 3.556], [4.197, 5.697, 3.186], [3.557, 8.415, 1.289], [0.069, 0.945, 3.671], [3.226, 7.542, 7.248], [1.471, 8.767, 0.319], [3.559, 2.172, 6.74], [5.029, 1.129, 8.339], [0.017, 3.304, 4.828], [2.023, 4.479, 6.119], [6.76, 6.034, 3.422], [7.968, 4.149, 1.304], [1.915, 9.923, 2.993], [10.131, 3.02, 2.241], [8.82, 1.145, 0.459], [0.868, 8.555, 6.255], [2.037, 1.522, 2.071], [3.862, 8.895, 9.463], [6.251, 1.582, 5.429], [9.306, 8.466, 0.192], [9.546, 2.388, 9.078], [10.22, 10.817, 8.056], [2.729, 3.948, 9.183], [4.62, 1.186, 1.947], [7.293, 3.022, 9.952], [7.794, 0.515, 8.995], [8.574, 1.25, 6.562], [1.181, 8.877, 8.601], [8.098, 7.685, 2.475], [9.071, 5.127, 8.434], [7.011, 8.116, 4.562], [6.626, 5.642, 7.624], [1.915, 4.426, 3.447], [7.514, 3.68, 6.15], [5.867, 10.765, 3.701], [10.6, 8.299, 2.551], [5.422, 4.15, 0.47], [8.684, 10.215, 2.071], [10.194, 4.272, 10.702], [0.183, 5.931, 4.758], [3.307, 2.512, 0.004], [5.852, 8.441, 7.922], [5.318, 5.138, 5.521], [8.581, 2.164, 4.161], [5.462, 9.764, 1.617], [7.853, 9.573, 7.182], [6.875, 0.919, 1.711], [2.573, 1.019, 4.614], [5.285, 10.249, 5.815], [2.737, 10.466, 6.995], [4.395, 6.079, 9.498], [1.784, 6.854, 2.683], [10.054, 5.656, 2.069], [0.352, 3.676, 8.111], [0.956, 1.173, 6.684], [1.559, 1.766, 9.362]], "Si": [[1.62, 7.688, 7.432], [1.059, 4.571, 4.846], [6.146, 4.414, 6.694], [7.759, 6.052, 8.665], [8.251, 1.737, 9.913], [6.964, 4.34, 0.044], [3.012, 9.213, 10.765], [10.138, 2.374, 3.726], [9.983, 4.033, 9.135], [3.247, 1.258, 1.054], [5.52, 5.091, 3.9], [9.606, 4.302, 1.415], [8.603, 0.064, 7.657], [2.745, 5.487, 2.536], [1.626, 0.599, 3.355], [2.546, 1.054, 6.222], [7.742, 2.213, 5.534], [9.161, 8.668, 1.77]], "Zn": [[4.556, 10.198, 7.85], [10.757, 8.602, 9.953], [5.813, 2.777, 1.939]]}}, "run_times": ["melt and quench on the learned potential PET-MAD-S 1.6 (with VASP's single points, to correct its pressure), 6 runs (100 to 103 atoms): 7,280 to 7,666 s each on 4 vCPUs (AMD EPYC).", "r²SCAN+rVV10 relaxation in VASP, 6 runs (100 to 103 atoms): 454 to 1,492 s each on 16 vCPUs (AMD EPYC, Intel Xeon).", "r²SCAN response to a field in VASP, 4 runs (100 atoms): 691 to 902 s each on 16 vCPUs (AMD EPYC, Intel Xeon).", "r²SCAN+rVV10 force constants in VASP, 4 runs (100 atoms): 621 to 1,443 s each on 16 vCPUs (AMD EPYC, Intel Xeon).", "r²SCAN+rVV10 elastic constants in VASP, 6 runs (100 to 103 atoms): 1,265 to 2,679 s each on 16 vCPUs (AMD EPYC, Intel Xeon).", "HSE06 levels in VASP, 4 runs (100 atoms): 147 to 217 s each on 16 vCPUs (AMD EPYC, Intel Xeon).", "r²SCAN optical spectrum in VASP, 4 runs (100 atoms): 335 to 818 s each on 16 vCPUs (AMD EPYC, Intel Xeon).", "r²SCAN response to a field in VASP (again, by damped steps, as the Born charges had missed their sum rule), 2 runs (100 atoms): 1,583 to 1,801 s each on 16 vCPUs (AMD EPYC)."]}